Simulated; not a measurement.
{"formula": "CaBi2O5", "space_group": "Cmcm", "property": "band gap", "method": {"name": "HSE06, without phonons or spin–orbit coupling, but for the values that name the coupling", "program": "dft", "known_error": "In our tests HSE06 closed several narrow gaps, of up to 0.3 eV, and an optical one of 0.75 eV. A zero can also be false where the real crystal has a lower symmetry."}, "notes": ["The calculation keeps the crystal's symmetry, so it could miss a gap that needs orbitals or charges to order, or atoms to pair."], "caution": "The crystal's structure or ground state is in some doubt; see the notes after the results.", "values": {"band_gap_eV": 0.0, "band_gap_with_spin_orbit_eV": 0.0}, "structure": {"cell": {"a": 4.268, "b": 11.043, "c": 11.552}, "sites": [["Ca", "4c", 0, 0.194, 0.25], ["Bi", "8f", 0, 0.1346, 0.5679], ["O", "4c", 0, 0.7906, 0.25], ["O", "8f", 0, 0.0527, 0.1064], ["O", "8f", 0, 0.316, 0.0679]], "relaxed_in": "r²SCAN", "starting_structure": "a calculated one from the Alexandria database"}, "ground_state": {"method": "r²SCAN", "program": "dft", "energy_above_hull_meV_per_atom": 84, "band_gap_eV": 0.0, "band_gap_with_spin_orbit_eV": 0.0, "magnetic_order": "none"}, "notes_on_the_results": {"notes": ["When HSE06 is made self-consistent with spin–orbit coupling, there is still no gap.", "The remaining notes are on the crystal's structure and ground state.", "Another structure of this formula, one from the Materials Project in space group Pbca, lies 76 meV per atom below the crystal.", "By the formula's charges, its Bi has a partly filled s shell, so in the real crystal those ions may split into two valences and open a gap. In our tests BaBiO₃, SrBiO₃ and BiO₂ were metals with one Bi site, but had gaps in lower forms with two."]}, "run_times": {"this_property": ["HSE06 single point with band energies (16 atoms, 96 k-points, bands at 3 k-points): 3.3 min on 16 vCPUs (AMD EPYC).", "r²SCAN+SOC single point with band energies (16 atoms, 108 k-points, with a search for the band edges over many further k-points): 44 s on 16 vCPUs (AMD EPYC).", "HSE06+SOC single point with band energies (16 atoms, 96 k-points, bands at 2 k-points): 37 min on 32 vCPUs (AMD EPYC).", "Together these used 21 vCPU-hours."]}}